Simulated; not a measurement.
{"material": "amorphous SiO₂/largely crystalline HfO₂ with an oxide layer of Dy, at 10.9×10¹⁴ cations/cm²", "family": "thinner and thicker dipole layers between amorphous silica and largely crystalline hafnia", "design": {"dopant": "Dy", "codopant": null, "share": 50, "cations": 12}, "added_cations_1e14_per_cm2": {"Dy": 10.88}, "method": "Learned potentials made this structure. NEP89 quenched the two films, and PET-MAD relaxed them, and then, with every mass set to 25 u, melted the middle of the stack at 5000 K, held it at 3200 K for 4.5 ps, cooled it to 1400 K in 9 ps and then to 100 K, and relaxed it. r²SCAN in our DFT code at 500 eV (PAW, Γ point, dipole correction) then relaxed it for up to 12 steps, towards 0.12 eV/Å. Atoms tagged 0 stayed where the potentials put them, and those tagged 2 moved as one body. The undoped stacks' and crystalline oxides' values were calculated beforehand in our DFT code, with the same PAW files. A threshold shift is the vacuum step of a blank, which is the same stack with a layer of HfO₂, less this stack's. The learned potential is poor for open 4f shells, so it melted Y in place of Dy, and only the DFT relaxation tells the two apart. There Dy is trivalent, with its 4f electrons held in the core, so their levels are left out of the gap. The blank's layer has as many cations as this one. What HSE06 adds to the blank is taken from a blank with eight. No cell was tested for whether bonds still join the silica to the hafnia.", "check_against_measurements": "At this dose the method failed its check. With La, Al and Y, mean shifts from the blank were 0.37 V off, where predicting no shift gives 0.29, though the three came out in the measured order. From the stack with no layer, which wasn't the check's zero, they were 0.20 V off. The measured values were interpolated or scaled from other doses, and the other elements and quantities are unchecked at this one. Measured with Dy alone, in other stacks: about −0.25 V from a 1 nm cap, of which an unknown share reached the interface (Van Elshocht et al., Journal of Vacuum Science and Technology B 27, 209, 2009).", "limits": "There is no silicon channel, gate metal or fixed charge, and the layer was put at the interface by hand. The potentials have no explicit long-range electrostatics. PET-MAD's energies favour large dipoles more than r²SCAN's do, so it probably exaggerates differences between layers. The slab's free faces can set its gap. The melt's height is fixed by an assumed volume for each oxide, which the added thickness mostly repeats.", "note": "This is one small glass. Its step scatters from glass to glass by 0.6 to 1.2 V, depending on the layer, so only the mean of many is a prediction. A state's shares are as our DFT code divides it among the atoms, and another division would give other shares.", "caution": "Some of these results are doubtful; see the notes after them.", "zero_of_the_shifts": "The blank only adds HfO₂ to HfO₂, which should shift nothing, yet its vacuum step lies 0.41 ± 0.05 V from that of the stack with no layer, for an unknown cause. So the zero of these shifts is unsure by about that much, and those from the blank were mostly more negative than the measured ones.", "threshold_shift_of_all_cells_V": {"mean": -0.648, "standard_error": 0.07, "cells": 127, "mean_from_the_stack_with_no_layer": -0.243}, "r2SCAN": {"vacuum_step_hafnia_less_silica_eV": -0.145, "slab_gap_eV": 4.304, "highest_filled_state_shares": {"O": 0.95, "Si": 0.0, "Hf": 0.02, "Dy": 0.03}, "lowest_empty_state_shares": {"O": 0.71, "Si": 0.23, "Hf": 0.01, "Dy": 0.05}, "threshold_shift_V": -1.771, "largest_force_left_eV_per_angstrom": 0.073, "dopants": {"Dy": {"effective_coordination_number": 5.47, "oxygen_bond_angstrom": 2.284, "share_of_its_oxygens_on_Si": 0.38, "share_of_its_oxygens_on_Hf": 0.51}}, "Si_O_Si_bridges": 42, "oxygens_on_one_Si": 12, "O_O_bonds": 0}, "structure_from_the_learned_potentials": {"cell_angstrom": [10.5, 10.5, 31.0], "elements": "O Si Si Si O O O Si O O O Si Si O Si O Si Si Si O Si O O Si O O O Si Si O O O O O Si O O Si O O Si O O O O Si O O Si O O O O Si O Si O O O Si Si O O Si O O O O O O O O O O O O O O O Hf O O O Hf O O O Hf O O Hf O Hf O O O O Hf O O O Hf O O Hf O O Hf Hf Hf O O O Hf O Hf O O O O O Hf Hf Hf Hf O O O Hf Hf O O Hf O O O Hf Hf Hf O Hf O O O Dy Dy Dy Dy Dy O O Dy Dy O O Dy Dy O O O Dy O O O O O O O Dy O O Dy O O", "tags": "001111000001101110010001101001100011101001111100110101001111100011011110122121111112121212212111211222211221211221212212121221111222122211212221111111111111111111111111111111", "positions_angstrom": [[3.377, 3.662, 6.049], [4.443, 4.417, 7.033], [6.887, 6.235, 9.207], [3.881, 0.389, 12.643], [8.596, 4.511, 13.983], [4.184, 3.531, 11.181], [4.053, 10.207, 8.498], [3.452, 9.07, 7.495], [10.32, 10.194, 5.863], [0.429, 7.787, 7.146], [9.6, 4.135, 7.361], [2.17, 8.43, 12.696], [4.866, 9.947, 9.945], [0.727, 4.237, 5.405], [3.148, 3.348, 12.463], [4.202, 0.428, 11.033], [9.376, 7.4, 10.824], [1.226, 7.245, 8.494], [0.24, 4.218, 8.479], [3.266, 4.502, 13.546], [5.361, 7.169, 6.977], [0.87, 9.965, 8.318], [9.397, 2.346, 5.372], [3.558, 7.409, 11.053], [0.705, 1.324, 10.192], [4.699, 8.564, 6.591], [9.874, 0.003, 13.566], [9.644, 3.925, 5.774], [10.428, 0.563, 8.993], [2.478, 10.007, 12.848], [8.996, 0.062, 9.511], [4.219, 6.012, 6.91], [7.773, 5.666, 8.005], [6.551, 6.678, 5.985], [0.364, 2.667, 11.056], [6.012, 5.125, 10.072], [10.272, 3.732, 9.947], [0.819, 9.331, 6.818], [8.105, 1.83, 14.241], [2.749, 7.837, 8.333], [1.814, 3.294, 6.252], [7.938, 6.648, 10.327], [9.274, 7.468, 15.003], [3.472, 1.888, 13.12], [6.27, 3.749, 13.44], [8.304, 8.211, 16.061], [6.019, 4.172, 6.64], [0.948, 5.666, 8.591], [7.952, 10.13, 10.657], [6.489, 10.064, 9.922], [9.992, 1.498, 7.739], [8.625, 8.781, 11.264], [1.41, 1.772, 5.842], [4.43, 4.598, 10.032], [2.364, 9.515, 6.367], [7.235, 5.285, 6.495], [8.139, 7.133, 17.256], [3.588, 5.947, 10.402], [0.01, 7.63, 9.683], [8.977, 1.152, 12.98], [7.505, 3.37, 14.431], [4.112, 3.984, 8.558], [5.928, 7.349, 8.505], [10.37, 1.303, 6.158], [3.652, 7.568, 12.719], [9.763, 2.376, 12.201], [1.483, 3.366, 7.85], [2.047, 8.036, 11.091], [4.638, 8.403, 10.434], [7.861, 0.672, 11.88], [9.049, 9.625, 16.451], [8.346, 4.826, 5.379], [4.464, 8.532, 18.408], [3.426, 5.33, 23.811], [10.425, 0.079, 23.808], [8.753, 1.57, 21.876], [6.925, 7.857, 23.62], [7.127, 3.993, 20.537], [5.204, 9.048, 20.932], [2.922, 8.256, 17.052], [1.511, 4.878, 18.459], [1.659, 1.233, 21.875], [6.023, 6.454, 13.814], [10.426, 3.856, 25.196], [1.555, 6.712, 22.005], [8.674, 2.562, 25.568], [10.041, 4.342, 20.998], [1.675, 1.192, 24.09], [3.582, 0.662, 20.1], [5.175, 7.814, 25.576], [3.426, 3.854, 25.193], [1.943, 3.673, 21.253], [5.177, 1.192, 24.09], [7.015, 6.822, 19.882], [2.292, 10.005, 17.992], [0.044, 1.569, 19.667], [3.424, 2.603, 23.607], [6.834, 7.971, 21.511], [6.708, 1.296, 19.814], [1.679, 5.002, 25.627], [3.425, 0.076, 23.804], [8.675, 6.448, 24.107], [1.675, 2.562, 25.561], [3.661, 3.375, 16.341], [3.527, 7.757, 21.39], [8.676, 10.259, 25.624], [10.426, 5.332, 23.815], [8.488, 5.448, 20.281], [10.424, 9.112, 25.203], [1.616, 0.098, 19.735], [1.069, 7.701, 16.72], [5.176, 2.561, 25.562], [10.418, 2.607, 23.609], [1.418, 5.418, 20.44], [5.176, 5.001, 25.626], [10.352, 8.184, 21.288], [10.416, 7.859, 23.621], [8.673, 7.816, 25.582], [1.905, 9.048, 21.102], [6.924, 2.605, 23.608], [5.19, 6.722, 22.059], [8.675, 1.195, 24.093], [6.934, 2.323, 21.486], [5.178, 6.444, 24.104], [6.927, 3.854, 25.195], [2.23, 2.292, 18.236], [10.454, 9.39, 19.641], [8.718, 4.627, 18.438], [5.246, 10.295, 19.089], [3.426, 9.11, 25.199], [6.928, 5.33, 23.812], [1.677, 10.257, 25.621], [0.103, 2.519, 21.462], [5.174, 10.257, 25.622], [1.673, 7.816, 25.574], [8.677, 5.003, 25.628], [3.389, 3.999, 18.217], [3.468, 2.27, 21.305], [6.926, 9.11, 25.202], [1.148, 7.863, 13.743], [1.676, 6.445, 24.104], [6.926, 0.077, 23.808], [3.423, 7.855, 23.619], [8.655, 6.672, 21.981], [0.122, 2.729, 17.33], [7.215, 0.511, 16.306], [10.219, 6.168, 17.489], [0.44, 9.625, 15.224], [6.016, 7.064, 17.915], [5.236, 0.88, 17.337], [8.49, 9.169, 21.272], [7.297, 5.518, 12.495], [6.889, 3.334, 18.214], [9.601, 6.43, 12.096], [1.656, 3.305, 11.77], [10.434, 5.871, 14.164], [8.663, 0.091, 19.375], [5.193, 1.548, 22.058], [8.462, 1.704, 17.64], [10.286, 6.682, 19.856], [4.84, 4.774, 15.084], [4.274, 6.927, 16.135], [3.152, 6.396, 19.986], [5.061, 10.256, 13.495], [5.332, 4.929, 17.786], [3.14, 9.459, 15.538], [0.074, 4.646, 16.017], [6.807, 8.76, 15.658], [3.041, 1.174, 16.5], [0.893, 1.183, 16.012], [6.999, 9.556, 18.427], [5.017, 8.285, 14.46], [4.339, 3.293, 19.84], [6.853, 3.364, 15.916]]}, "structure_after_r2SCAN": {"cell_angstrom": [10.5, 10.5, 31.0], "elements": "O Si Si Si O O O Si O O O Si Si O Si O Si Si Si O Si O O Si O O O Si Si O O O O O Si O O Si O O Si O O O O Si O O Si O O O O Si O Si O O O Si Si O O Si O O O O O O O O O O O O O O O Hf O O O Hf O O O Hf O O Hf O Hf O O O O Hf O O O Hf O O Hf O O Hf Hf Hf O O O Hf O Hf O O O O O Hf Hf Hf Hf O O O Hf Hf O O Hf O O O Hf Hf Hf O Hf O O O Dy Dy Dy Dy Dy O O Dy Dy O O Dy Dy O O O Dy O O O O O O O Dy O O Dy O O", "tags": "001111000001101110010001101001100011101001111100110101001111100011011110122121111112121212212111211222211221211221212212121221111222122211212221111111111111111111111111111111", "positions_angstrom": [[3.377, 3.662, 6.049], [4.443, 4.417, 7.033], [6.907, 6.257, 9.198], [3.948, 0.487, 12.578], [8.783, 4.563, 13.852], [4.246, 3.555, 11.163], [4.053, 10.207, 8.498], [3.452, 9.07, 7.495], [10.32, 10.194, 5.863], [0.429, 7.787, 7.146], [9.6, 4.135, 7.361], [2.27, 8.507, 12.651], [4.881, 10.015, 9.933], [0.727, 4.237, 5.405], [3.221, 3.425, 12.455], [4.183, 0.54, 10.953], [9.4, 7.468, 10.785], [1.226, 7.245, 8.494], [0.24, 4.218, 8.479], [3.369, 4.618, 13.481], [5.361, 7.169, 6.977], [0.87, 9.965, 8.318], [9.397, 2.346, 5.372], [3.635, 7.454, 11.033], [0.73, 1.336, 10.169], [4.699, 8.564, 6.591], [10.039, 0.075, 13.458], [9.644, 3.925, 5.774], [10.428, 0.563, 8.993], [2.558, 10.089, 12.804], [8.999, 0.06, 9.489], [4.219, 6.012, 6.91], [7.773, 5.666, 8.005], [6.551, 6.678, 5.985], [0.441, 2.691, 11.036], [6.062, 5.133, 10.052], [10.295, 3.74, 9.945], [0.819, 9.331, 6.818], [8.236, 1.903, 14.193], [2.749, 7.837, 8.333], [1.814, 3.294, 6.252], [7.976, 6.704, 10.276], [9.447, 7.392, 14.964], [3.54, 1.965, 13.126], [6.432, 3.845, 13.342], [8.549, 8.328, 15.929], [6.019, 4.172, 6.64], [0.948, 5.666, 8.591], [7.961, 10.181, 10.657], [6.501, 10.157, 9.92], [9.992, 1.498, 7.739], [8.618, 8.819, 11.251], [1.41, 1.772, 5.842], [4.479, 4.621, 10.02], [2.364, 9.515, 6.367], [7.235, 5.285, 6.495], [8.423, 7.391, 17.243], [3.667, 5.993, 10.373], [0.047, 7.689, 9.663], [9.085, 1.2, 12.937], [7.672, 3.464, 14.33], [4.112, 3.984, 8.558], [5.928, 7.349, 8.505], [10.37, 1.303, 6.158], [3.746, 7.645, 12.689], [9.836, 2.439, 12.168], [1.483, 3.366, 7.85], [2.129, 8.089, 11.053], [4.702, 8.468, 10.424], [7.934, 0.731, 11.868], [9.31, 9.749, 16.169], [8.346, 4.826, 5.379], [4.877, 8.882, 18.158], [3.753, 5.734, 23.61], [10.752, 0.482, 23.606], [9.066, 1.967, 21.629], [7.252, 8.261, 23.419], [7.44, 4.417, 20.365], [5.539, 9.422, 20.738], [3.197, 8.485, 16.978], [1.868, 5.2, 18.246], [1.977, 1.652, 21.674], [6.187, 6.59, 13.669], [10.753, 4.26, 24.995], [1.895, 7.082, 21.798], [9.001, 2.966, 25.367], [10.383, 4.774, 20.816], [2.002, 1.596, 23.889], [3.918, 0.997, 19.958], [5.502, 8.218, 25.375], [3.753, 4.258, 24.992], [2.289, 4.075, 20.997], [5.504, 1.595, 23.889], [7.289, 7.158, 19.691], [2.632, 10.258, 17.882], [0.338, 1.997, 19.489], [3.751, 3.007, 23.406], [7.154, 8.309, 21.312], [6.988, 1.75, 19.63], [2.006, 5.406, 25.426], [3.752, 0.48, 23.603], [9.003, 6.852, 23.906], [2.002, 2.966, 25.36], [3.855, 3.548, 16.158], [3.836, 8.19, 21.203], [9.003, 10.662, 25.423], [10.753, 5.736, 23.614], [8.818, 5.833, 20.048], [10.752, 9.515, 25.002], [1.936, 0.518, 19.55], [1.322, 8.015, 16.619], [5.503, 2.964, 25.361], [10.745, 3.011, 23.408], [1.754, 5.832, 20.204], [5.503, 5.405, 25.425], [10.678, 8.56, 21.092], [10.744, 8.262, 23.42], [9.0, 8.219, 25.381], [2.211, 9.463, 20.959], [7.251, 3.009, 23.407], [5.488, 7.108, 21.856], [9.002, 1.599, 23.892], [7.241, 2.76, 21.309], [5.505, 6.847, 23.903], [7.254, 4.258, 24.994], [2.517, 2.478, 18.132], [10.767, 9.823, 19.507], [9.045, 4.876, 18.262], [5.566, 10.642, 18.925], [3.753, 9.514, 24.998], [7.255, 5.734, 23.611], [2.004, 10.661, 25.42], [0.435, 2.956, 21.268], [5.502, 10.661, 25.421], [2.0, 8.219, 25.373], [9.004, 5.407, 25.427], [3.653, 4.196, 18.021], [3.797, 2.639, 21.117], [7.253, 9.513, 25.001], [1.246, 7.945, 13.685], [2.003, 6.848, 23.903], [7.254, 0.481, 23.606], [3.75, 8.259, 23.418], [8.978, 7.042, 21.765], [0.368, 2.949, 17.182], [7.527, 0.654, 16.307], [10.501, 6.409, 17.264], [0.745, 9.83, 15.126], [6.264, 7.269, 17.728], [5.496, 1.159, 17.167], [8.801, 9.534, 21.12], [7.45, 5.584, 12.403], [7.184, 3.603, 18.075], [9.673, 6.481, 12.015], [1.733, 3.35, 11.734], [10.628, 5.902, 14.008], [8.981, 0.564, 19.4], [5.519, 1.955, 21.869], [8.797, 1.984, 17.483], [10.623, 7.07, 19.614], [5.06, 4.958, 14.997], [4.473, 7.116, 16.016], [3.422, 6.933, 19.708], [5.196, 10.347, 13.306], [5.575, 5.147, 17.526], [3.376, 9.646, 15.422], [0.365, 4.802, 15.865], [7.017, 8.825, 15.588], [3.316, 1.369, 16.334], [1.152, 1.372, 15.891], [7.39, 10.033, 18.284], [5.23, 8.436, 14.36], [4.694, 3.616, 19.633], [7.053, 3.572, 15.808]]}, "notes_on_the_results": {"known_limit": "Where our DFT code holds a lanthanide's 4f shell in the core, it uses pslibrary's PAW files with an added f projector. That projector was set by agreement with VASP, so a repeat in VASP isn't wholly independent. "}, "run_times": ["melt and quench of 2 cells with the learned potential PET-MAD, 64 runs (174 atoms): 2,479 to 5,408 s each on 4 vCPUs (AMD EPYC, Intel Xeon).", "r²SCAN relaxation in our DFT code, 127 runs (174 atoms): 151 to 1,354 s each on 16 vCPUs (AMD EPYC, Intel Xeon).", "HSE06 single point in our DFT code, 4 runs (174 atoms): 646 to 1,273 s each on 16 vCPUs (AMD EPYC, Intel Xeon)."]}